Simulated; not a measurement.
{"formula": "Sr2Au4Zn3Ge", "space_group": "P-4m2", "property": "electric field gradients and quadrupole couplings", "method": {"name": "r²SCAN", "program": "dft", "known_error": "These runs use's own PAW data, which differ from the ground state's."}, "notes": ["The gradients are for atoms at rest. Vzz is the tensor's principal value of largest size. A coupling is the size of eQVzz/h, for the isotope's tabulated quadrupole moment Q (Stone, IAEA, INDC(NDS)-0833, 2021). A site's number counts its element's sites in the structure's order.", "Spin–orbit coupling is left out, which can move the gradients at and beside Au. In our tests it moved some heavy elements' by next to nothing, and Bi's in Bi₂Se₃ by over half."], "caution": "Some of these results are doubtful; see the notes after them.", "structure": {"cell": {"a": 4.573, "c": 10.165}, "sites": [["Sr", "2g", 0, 0.5, 0.2493], ["Au", "1a", 0, 0, 0], ["Au", "1b", 0.5, 0.5, 0], ["Au", "2g", 0, 0.5, 0.6259], ["Zn", "1c", 0.5, 0.5, 0.5], ["Zn", "2g", 0, 0.5, 0.877], ["Ge", "1d", 0, 0, 0.5]], "relaxed_in": "r²SCAN", "starting_structure": "a calculated one from the Alexandria database"}, "values": {"sites": {"Sr": {"Vzz_1e21_V_per_m2": 0.7, "asymmetry": 0.92, "isotope": "87Sr", "quadrupole_coupling_size_MHz": 5.15, "highest_NQR_line_MHz": 0.797}, "Au1": {"Vzz_1e21_V_per_m2": 19.9, "asymmetry": 0.0, "Vzz_axis": "along c", "isotope": "197Au", "quadrupole_coupling_size_MHz": 264, "highest_NQR_line_MHz": 132}, "Au2": {"Vzz_1e21_V_per_m2": 17.8, "asymmetry": 0.0, "Vzz_axis": "along c", "isotope": "197Au", "quadrupole_coupling_size_MHz": 235, "highest_NQR_line_MHz": 118}, "Au3": {"Vzz_1e21_V_per_m2": 16.1, "asymmetry": 0.52, "Vzz_axis": "at right angles to c", "isotope": "197Au", "quadrupole_coupling_size_MHz": 212, "highest_NQR_line_MHz": 111}, "Zn1": {"Vzz_1e21_V_per_m2": 1.28, "asymmetry": 0.0, "isotope": "67Zn", "quadrupole_coupling_size_MHz": 3.79, "highest_NQR_line_MHz": 1.14}, "Zn2": {"Vzz_1e21_V_per_m2": -3.13, "asymmetry": 0.03, "isotope": "67Zn", "quadrupole_coupling_size_MHz": 9.23, "highest_NQR_line_MHz": 2.77}, "Ge": {"Vzz_1e21_V_per_m2": -3.91, "asymmetry": 0.0, "isotope": "73Ge", "quadrupole_coupling_size_MHz": 18.6, "highest_NQR_line_MHz": 3.09}}}, "ground_state": {"method": "r²SCAN", "program": "dft", "energy_above_hull_meV_per_atom": 34, "magnetic_order": "none"}, "notes_on_the_results": {"notes": ["By Löwdin's projections in the DFT code, Au1's d orbitals hold 9.77 electrons, and dxy + dx²−y² − (dxz + dyz)/2 − dz² is 0.00, with z along the axis of Vzz; Au2's d orbitals hold 9.77 electrons, and dxy + dx²−y² − (dxz + dyz)/2 − dz² is 0.00, with z along the axis of Vzz; Au3's d orbitals hold 9.65 electrons, and dxy + dx²−y² − (dxz + dyz)/2 − dz² is −0.01, with z along the axis of Vzz. These counts move charge from anions to cations, so they compare only between sites with like neighbours, and to about 0.03 electron. A positive imbalance makes Vzz more positive, but uneven p orbitals, which aren't counted, often outweigh it.", "The gradient at Au1, Au2 and Au3 is less sure than the known error says. Those of linear gold(I) were 11 to 38% too small, and those of square-planar gold(III) up to 1.9 mm/s off, most of all where the measured one is near zero.", "At Sr, Zn1, Zn2 and Ge, a coarser mesh of k-points may change the gradient by up to a quarter, or by 0.04 × 10²¹ V/m² where it is small.", "Where the asymmetry is near 1, Vzz's sign and axis say little."]}, "run_times": {"this_property": ["r²SCAN single point with electric field gradients (10 atoms, 1,960 k-points): 4.6 min on 4 vCPUs (Intel Xeon).", "r²SCAN single point with electric field gradients on a coarser k-mesh as a check (10 atoms, 968 k-points): 1.8 min on 4 vCPUs (Intel Xeon).", "r²SCAN single point (10 atoms, 432 k-points): 48 s on 4 vCPUs (AMD EPYC).", "Together these used 29 vCPU-minutes."]}}